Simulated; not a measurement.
{"formula": "Ag3InZrTe4", "space_group": "P-43m", "property": "band gap", "method": {"name": "HSE06, without phonons or spin–orbit coupling, but for the values that name the coupling", "program": "dft", "known_error": "In our tests on nine compounds of Cu with an early transition metal, HSE06 was usually too wide, by 0.3 eV on average, and in two such oxides of Ag it was within 0.25."}, "notes": ["The change that spin–orbit coupling makes to the gap is from HSE06 made self-consistent with it.", "Coordinates of k are in the reciprocal axes of the conventional cell."], "structure": {"cell": {"a": 6.732}, "sites": [["Ag", "3c", 0, 0.5, 0.5], ["In", "1a", 0, 0, 0], ["Zr", "1b", 0.5, 0.5, 0.5], ["Te", "4e", 0.2652, 0.2652, 0.2652]], "relaxed_in": "r²SCAN+rVV10", "starting_structure": "a calculated one from the Open Quantum Materials Database"}, "values": {"band_gap_eV": 1.93, "gap_type": "direct", "valence_top_at": "X", "conduction_bottom_at": "X", "least_direct_gap_eV": 1.93, "band_gap_with_spin_orbit_eV": 1.9, "gap_type_with_spin_orbit": "indirect, but nearly direct", "least_direct_gap_with_spin_orbit_eV": 1.92}, "ground_state": {"method": "r²SCAN+rVV10", "program": "dft", "energy_above_hull_meV_per_atom": 177, "band_gap_eV": 1.53, "band_gap_with_spin_orbit_eV": 1.51, "magnetic_order": "none"}, "notes_on_the_results": {"notes": ["The valence bands are as high at a point near k = (0.5, 0.19, 0), to within 0.01 eV."]}, "run_times": {"this_property": ["HSE06 single point with band energies, 2 runs (9 atoms): 15 s (32 k-points, bands at 1 k-point) and 18 s (3×3×3 k-mesh, bands at 2 k-points) on 16 vCPUs (AMD EPYC).", "HSE06+SOC single point with band energies (9 atoms, 3×3×3 k-mesh, bands at 2 k-points): 65 s on 32 vCPUs (AMD EPYC).", "Together these used 43 vCPU-minutes."]}}